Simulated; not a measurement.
{"formula": "In2Te5", "space_group": "C2/m", "property": "Seebeck coefficient against doping and temperature", "of": {"carriers": "electrons"}, "method": {"name": "Boltzmann equation at a constant relaxation time, on HSE06's bands with spin–orbit coupling, as our own script fitted them to its levels and r²SCAN's", "program": "The DFT code and BoltzTraP2 26.3.1", "known_error": "In our tests on 16 doped crystals with gaps under 1 eV in r²SCAN, it missed 66 measured coefficients by 20 μV/K in the median, and nine in ten by under 70."}, "notes": ["BoltzTraP2 interpolated the bands from 506 k-points that symmetry leaves distinct, and misses further points near the edges by about 2 meV.", "Each mass is that of one parabolic band with as many electrons and the same conductivity or Seebeck coefficient. Those are of the electrons alone, and count the undoped crystal's own among them.", "The values without an axis are for grains of all orientations side by side. In so low a symmetry the axes are the conductivity's principal ones, which are found anew at each doping and temperature.", "While one sign of carrier conducts, the coefficient depends on how the relaxation time changes with energy, and not on its length. The second set of values has scattering in proportion to the density of states, which in doped crystals missed measurements by more, nearly always falling short, and sometimes had the wrong sign.", "Doping only moves the Fermi level in the static crystal's bands, which is crude at 10²¹ per cm³. Phonon drag and polarons are left out, and whether the crystal can be so doped or so heated isn't calculated.", "The remaining notes are on the crystal's structure and ground state.", "Without spin–orbit coupling, a narrow gap in r²SCAN+rVV10 of a compound of Sb, Te, Hg or Tl can be too wide as well as too narrow."], "caution": "Some of these results are doubtful; see the notes after them.", "values": {"net_doping_per_cm3": [1e+18, 1e+19, 1e+20, 1e+21], "seebeck_coefficient_microvolt_per_K": {"300 K": [-405, -225, -88, -24], "600 K": [-525, -330, -158, -51], "900 K": [-578, -395, -211, -76]}, "seebeck_coefficient_with_scattering_by_density_of_states_microvolt_per_K": {"300 K": [-309, -135, -45, -2], "600 K": [-429, -239, -90, -3], "900 K": [-495, -305, -131, -10]}, "seebeck_coefficient_by_axis_microvolt_per_K": {"best conducting": {"300 K": [-387, -204, -101, -25], "600 K": [-495, -354, -175, -51], "900 K": [-597, -415, -227, -75]}, "second": {"300 K": [-426, -248, -68, -27], "600 K": [-550, -301, -133, -59], "900 K": [-556, -368, -190, -89]}, "third": {"300 K": [-415, -236, -96, -16], "600 K": [-535, -340, -162, -36], "900 K": [-576, -396, -208, -60]}}, "conductivity_over_relaxation_time_1e18_per_ohm_m_s": {"300 K": [0.083, 0.82, 7.4, 50], "600 K": [0.074, 0.74, 6.8, 48], "900 K": [0.068, 0.66, 6.2, 44]}, "conductivity_over_relaxation_time_by_axis_1e18_per_ohm_m_s": {"best conducting": {"300 K": [0.12, 1.2, 9.6, 86], "600 K": [0.091, 0.91, 9.3, 80], "900 K": [0.092, 0.9, 8.9, 72]}, "second": {"300 K": [0.083, 0.85, 8.2, 40], "600 K": [0.091, 0.89, 7.1, 39], "900 K": [0.072, 0.7, 6.0, 38]}, "third": {"300 K": [0.042, 0.42, 4.3, 25], "600 K": [0.041, 0.41, 4.0, 24], "900 K": [0.039, 0.38, 3.6, 22]}}, "undoped_seebeck_coefficient_microvolt_per_K": {"600 K": -211, "900 K": -196}, "undoped_seebeck_coefficient_with_scattering_by_density_of_states_microvolt_per_K": {"600 K": -642, "900 K": -474}, "undoped_seebeck_coefficient_by_axis_microvolt_per_K": {"best conducting": {"600 K": -56, "900 K": -159}, "second": {"600 K": -356, "900 K": -197}, "third": {"600 K": -327, "900 K": -282}}, "undoped_conductivity_over_relaxation_time_1e18_per_ohm_m_s": {"600 K": 0.00019, "900 K": 0.012}, "undoped_conductivity_over_relaxation_time_by_axis_1e18_per_ohm_m_s": {"best conducting": {"600 K": 0.00026, "900 K": 0.017}, "second": {"600 K": 0.00019, "900 K": 0.012}, "third": {"600 K": 0.00011, "900 K": 0.0071}}, "undoped_carriers_of_each_sign_per_cm3": {"600 K": 1500000000000000.0, "900 K": 1.2e+17}, "fermi_level_above_the_conduction_band_bottom_eV": {"300 K": [-0.05, 0.02, 0.14, 0.43], "600 K": [-0.17, -0.04, 0.11, 0.41], "900 K": [-0.32, -0.14, 0.07, 0.39]}, "conductivity_mass_in_electron_masses": {"300 K": [0.34, 0.35, 0.38, 0.56], "600 K": [0.38, 0.38, 0.41, 0.59], "900 K": [0.43, 0.43, 0.45, 0.64]}, "seebeck_mass_in_electron_masses": {"300 K": [0.5, 0.55, 0.66, 0.81], "600 K": [0.64, 0.65, 0.71, 0.85], "900 K": [0.71, 0.72, 0.76, 0.88]}, "highest_power_factor_over_relaxation_time_1e10_W_per_m_K2_s": {"300 K": 6.1, "600 K": 18, "900 K": 33}, "doping_at_that_power_factor_per_cm3": {"300 K": 6e+19, "600 K": 3e+20, "900 K": 3e+20}, "seebeck_coefficient_at_that_power_factor_microvolt_per_K": {"300 K": -118, "600 K": -96, "900 K": -132}, "with_a_coefficient_of_at_least_100_microvolt_per_K": {"highest_power_factor_over_relaxation_time_1e10_W_per_m_K2_s": {"600 K": 18}, "doping_at_that_power_factor_per_cm3": {"600 K": 3e+20}, "seebeck_coefficient_at_that_power_factor_microvolt_per_K": {"600 K": -101}}, "gap_of_these_bands_eV": 1.07}, "structure": {"cell": {"a": 13.619, "b": 4.325, "c": 9.984, "beta": 124.38}, "sites": [["In", "4i", 0.3837, 0, 0.6017], ["Te", "2a", 0, 0, 0], ["Te", "4i", 0.1795, 0, 0.6185], ["Te", "4i", 0.3996, 0, 0.1051]], "relaxed_in": "r²SCAN+rVV10", "starting_structure": "a calculated one from the Alexandria database"}, "ground_state": {"method": "r²SCAN+rVV10", "program": "dft", "energy_above_hull_meV_per_atom": 0, "magnetic_order": "none"}, "notes_on_the_results": {"notes": ["The bands are r²SCAN's, corrected by a fit to HSE06's own levels at 53 k-points. Near the edges the fit misses a point that is left out of it by about 8 meV, on average.", "The bands have a gap of 1.07 eV, against a gap of 0.82 eV in r²SCAN with spin–orbit coupling.", "Within 0.3 eV of their bottom, the conduction bands have minima at the zone-boundary point k = (1, 0, −0.5) (one valley), at a point near k = (0.5, 0, −0.32) (2 valleys, 0.06 eV higher) and at a point near k = (0.77, 0, −0.41) (2 valleys, 0.23 eV higher). Here k is in the reciprocal axes of the conventional cell. Near the valence band's top the fit misses one of HSE06's own levels by 43 meV. Valleys with a barrier of under 15 meV between them count as one.", "The undoped crystal's own electrons and holes change the coefficient by 10 μV/K or more up to 10¹⁸ per cm³ at 900 K, and the second set's often at heavier doping and lower temperature too. Those values hang on the gap, and on giving electrons and holes the same relaxation time.", "The undoped values hang on the gap, and the coefficient above all on the assumption that electrons and holes have the same relaxation time. At 600 K they hold only for a perfect crystal, since a real one's defects can outnumber so few carriers. At 600 K the coefficient can be tens of μV/K off, since the sums count no state over 18 kT from the Fermi level. At 300 K the gap is too wide for the sums to give them.", "The highest power factor is sought among the dopings of 10¹⁷ to 10²¹ per cm³ that give the coefficient the carriers' own sign, and leave the Fermi level within 0.5 eV of the gap. At 600 K its coefficient is under 100 μV/K in size, so the carriers' own conduction of heat would leave a poor thermoelectric."]}, "run_times": {"this_property": ["r²SCAN single point, 2 runs (7 atoms): 9 s (48 k-points) and 16 s (180 k-points) on 4 vCPUs (AMD EPYC).", "r²SCAN single point with band energies (7 atoms, 108 k-points, bands at 180 k-points): 10 s on 16 vCPUs (AMD EPYC).", "r²SCAN single point with band energies, 2 runs (7 atoms, 108 k-points): 16 s (bands at 56 k-points) and 19 s (bands at 75 k-points) on 4 vCPUs (AMD EPYC).", "r²SCAN+SOC single point with band energies, 8 runs (7 atoms, 81 k-points): from 7 s (bands at 11 k-points) to 58 s (bands at 112 k-points) on 16 vCPUs, summing to 2.9 min.", "Gaussian-process model of a hybrid's correction to the bands, 4 runs: 2 to 3 s each on 4 vCPUs (AMD EPYC), summing to 9 s.", "HSE06+SOC single point with band energies, 3 runs (7 atoms, 24 k-points, light settings): from 1.9 min (bands at 12 k-points) to 3.1 min (bands at 18 k-points) on 16 vCPUs (Intel Xeon), summing to 7.0 min.", "BoltzTraP2, band interpolation and Boltzmann transport (7 atoms, 7 bands, 506 irreducible k-points): 8 s on 4 vCPUs (AMD EPYC).", "BoltzTraP2, band interpolation and search for valleys (7 atoms, 7 bands, 506 irreducible k-points): 6 s on 4 vCPUs (AMD EPYC).", "Together these used 2.8 vCPU-hours."]}}